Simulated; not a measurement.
{"formula": "Cs2BaI4", "space_group": "C2/m", "property": "Bader charges", "method": {"name": "r²SCAN+rVV10, with Bader's analysis of the density", "program": "our DFT code", "known_error": "In our tests on over 100 crystals, our DFT code's and VASP's mean charges of an element differed by 0.01 e in the median, and by about 0.3 e at most, in perchlorates, where our DFT code's match a calculation with all the electrons."}, "notes": ["A Bader charge is not an oxidation state: in a salt it's usually smaller, and in an alloy it also counts how the atoms share the space.", "Our own script averages the atoms' charges, and gives any maximum of the density on a bond between two like atoms of a non-metal or metalloid to those atoms.", "The values leave out spin–orbit coupling.", "The remaining notes are on the crystal's structure and ground state.", "The gap of a halide in r²SCAN+rVV10 is typically 25 to 35% too narrow, by our tests.", "With spin–orbit coupling a gap in r²SCAN+rVV10 is usually too narrow, so it needn't be nearer the real one than the gap without."], "values": {"mean_charges_e": {"Cs": 0.82, "Ba": 1.5, "I": -0.79}, "mean_basin_volumes_Å3": {"Cs": 41.5, "Ba": 29.3, "I": 59.1}}, "structure": {"cell": {"a": 14.627, "b": 5.153, "c": 10.377, "beta": 115.28}, "sites": [["Cs", "4i", 0.3488, 0, 0.3321], ["Ba", "2a", 0, 0, 0], ["I", "4i", 0.0711, 0, 0.3581], ["I", "4i", 0.3313, 0, 0.9329]], "relaxed_in": "r²SCAN+rVV10", "starting_structure": "a calculated one from the Alexandria database"}, "ground_state": {"method": "r²SCAN+rVV10", "program": "our DFT code", "energy_above_hull_meV_per_atom": 49, "magnetic_order": "none"}, "run_times": {"this_property": ["Our DFT code, r²SCAN+rVV10 single point with Bader charges (7 atoms, 108 k-points): 45 s on 4 vCPUs (Intel Xeon)."]}}